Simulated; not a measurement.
{"material": "CoAl on AlAs(001)", "family": "semiconductors under one contact", "design": {"semiconductor": "AlAs", "face": "(001)", "contact": "CoAl"}, "name": "CoAl on AlAs(001)", "semiconductor": "AlAs", "semiconductor_face": "(001)", "contact": "CoAl", "contact_structure": "CsCl type", "contact_space_group": "Pm-3m", "spin": "none, so any magnetic order is left out", "terminating_element": null, "segregated_element": null, "method": "Periodic cells of alternating semiconductor and contact, each with two interfaces and its own orientation of the contact, which takes the strain. The learned potential PET-MAD chose each cell's endings and arrangement. Our DFT code then relaxed all but the semiconductor's middle in r²SCAN (PAW, 480 eV). A barrier joins r²SCAN's Fermi level to the bulk's HSE06 band edges through the electrostatic potential in that middle, with spin–orbit coupling in the valence edge. It and the interface energy are means of the cell's two interfaces. The interface energy is against the bulk semiconductor and the strained contact, whose strain energy is the learned potential's, at the chemical potentials given, which are in the middle of any range that is left free, and against the pure element for any added atoms. That with no reservoir has each cell at the potentials that favour it least, of those that the two crystals allow. A relaxation has settled once its forces are under 0.12 eV/Å and the next step promises under 0.03 eV, or once they are under 0.35 eV/Å and two steps have gained under 0.03 eV.", "check_against_measurements": {"summary": "The calculated electron barriers were compared with 84 published values, for cleanly laid metals and a few silicides on 16 semiconductors, and their difference between two semiconductors under one contact was 0.42 eV off (root mean square), or 0.38 eV without two partly finished cases. Diamond, SiC, GaN and ZnO were then set aside, as their barriers had been 0.6 to 1.2 eV off in separate checks of changing the contact, and on the other eleven it was 0.30 eV off, against 0.58 eV for predicting none, with barriers that were 0.16 eV too low on average, and nearly 0.4 eV on ZnS, ZnTe and CdTe. The difference between two contacts on one III–V crystal was worse than predicting none, and so was that between two nitrides or other such compounds on Si or Ge. On Ge, counting a later comparison, six of the seven contacts that were calculated under 0.35 eV measure 0.49 to 0.60. The ordered alloys, InAs, GaSb, AlSb, AlP, BP, BAs, BeTe, CdSe, the polar faces of CdS, compound contacts on any of these but Si and Ge, hole barriers, interface energies and the effect of changing the face are unchecked.", "properties": {"electron barrier": {"bar": "missed, with an error in a change of 0.42 eV, against a bar of 0.40 and 1.50 for predicting no change, once two partly finished cases are counted", "least_change_taken_as_resolved": "0.45 eV"}}, "failed": {"a barrier's change between two contacts on one III–V crystal": "an error in a change of 0.22 eV, against a bar of 0.40 and 0.17 for predicting no change", "a barrier's change between two nitrides or other such compounds on Si or Ge": "an error in a change of 0.36 eV, against a bar of 0.40 and 0.26 for predicting no change"}}, "notes": ["arsenic's chemical potential is against its layers as r²SCAN relaxed them, which lie much further apart than in grey arsenic", "every interface is clean and at 0 K; the search lets the outer 3 to 4 Å of each crystal mix, which for a reactive metal can take up most or all of the contact, as that may be only 11 Å thick", "the search is short and can miss the lowest arrangement, and the barriers have no image lowering or band bending", "the k-mesh is shifted to leave out the zone's centre, so states at a band's very edge aren't sampled; a negative barrier means that the Fermi level lies in the band, and its size is rough", "VASP supplied the band edges' small steps from the k-mesh to the true extrema, and the spin–orbit shift"], "electron_barrier_eV": 0.97, "hole_barrier_eV": 1.02, "hse06_band_gap_eV": 1.99, "interface_energy_J_per_m2": 1.31, "interface_energy_with_no_reservoir_J_per_m2": 1.48, "values_are": "means over the cells", "cells_without_a_result": 0, "barrier_standard_error_eV": 0.14, "barrier_standard_error_is": "from the difference between a cell's two interfaces", "chemical_potentials_against_the_elements_eV": {"Al": -0.54, "As": -0.71, "Co": -0.54}, "cells": [{"contact_face": "(100)", "contact_strains_percent": [0.5, 0.5], "area_angstrom2": 64.4, "formula": "Al72As36Co32", "electron_barrier_eV": 1.03, "hole_barrier_eV": 0.97, "interface_energy_J_per_m2": 1.32, "k_mesh": [4, 4, 1], "largest_force_eV_per_angstrom": 0.017, "relaxation_settled": true, "thickest_mixed_layer_angstrom": 0.0, "contact_atoms": 72, "contact_atoms_over_3.6_angstrom_from_the_semiconductors": 56, "structure_from_the_learned_potential": {"lattice_angstrom": [[8.028, 0.0, 0.0], [0.0, 8.028, 0.0], [-2.006, -1.985, 38.37]], "species": ["Al", "Al", "Al", "Al", "Al", "Al", "Al", "Al", "Co", "Co", "Co", "Co", "Co", "Co", "Co", "Co", "Al", "Al", "Al", "Al", "Al", "Al", "Al", "Al", "As", "As", "As", "As", "Al", "Al", "Al", "Al", "As", "As", "As", "As", "Al", "Al", "Al", "Al", "As", "As", "As", "As", "Al", "Al", "Al", "Al", "As", "As", "As", "As", "Al", "Al", "Al", "Al", "As", "As", "As", "As", "Al", "Al", "Al", "Al", "As", "As", "As", "As", "Al", "Al", "Al", "Al", "As", "As", "As", "As", "Al", "Al", "Al", "Al", "As", "As", "As", "As", "Al", "Al", "Al", "Al", "As", "As", "As", "As", "Al", "Al", "Al", "Al", "Al", "Al", "Al", "Al", "Co", "Co", "Co", "Co", "Co", "Co", "Co", "Co", "Al", "Al", "Al", "Al", "Al", "Al", "Al", "Al", "Co", "Co", "Co", "Co", "Co", "Co", "Co", "Co", "Al", "Al", "Al", "Al", "Al", "Al", "Al", "Al", "Co", "Co", "Co", "Co", "Co", "Co", "Co", "Co"], "cartesian_positions_angstrom": [[4.994, 4.994, -16.355], [0.98, 4.994, -16.355], [0.98, 0.98, -16.355], [4.994, 0.98, -16.355], [3.006, 2.977, -16.357], [3.006, 6.991, -16.357], [7.02, 6.991, -16.357], [7.02, 2.977, -16.357], [2.975, 0.964, -14.921], [2.975, 4.978, -14.921], [6.989, 0.964, -14.921], [6.989, 4.978, -14.921], [1.012, 2.993, -14.924], [5.026, 7.007, -14.924], [5.026, 2.993, -14.924], [1.012, 7.007, -14.924], [0.938, 0.978, -13.488], [4.952, 0.978, -13.488], [0.938, 4.991, -13.488], [4.952, 4.991, -13.488], [7.058, 2.979, -13.495], [3.045, 6.993, -13.495], [3.045, 2.979, -13.495], [7.058, 6.993, -13.495], [8.028, 2.013, -11.367], [4.014, 2.013, -11.367], [8.028, 6.026, -11.367], [4.014, 6.026, -11.367], [6.02, 2.008, -9.953], [2.006, 6.022, -9.952], [6.02, 6.022, -9.952], [2.006, 2.008, -9.953], [6.02, 4.015, -8.52], [2.006, 8.029, -8.519], [6.02, 8.029, -8.52], [2.006, 4.015, -8.519], [8.027, 0.001, -7.099], [4.013, 0.001, -7.099], [8.027, 4.016, -7.099], [4.013, 4.016, -7.099], [4.014, 6.022, -5.68], [4.014, 2.008, -5.681], [8.028, 6.022, -5.68], [8.028, 2.008, -5.681], [6.021, 2.007, -4.257], [6.021, 6.021, -4.257], [2.007, 2.007, -4.257], [2.007, 6.021, -4.257], [6.021, 4.014, -2.838], [6.021, 0.0, -2.838], [2.007, 4.014, -2.838], [2.007, 0.0, -2.838], [0.0, 0.0, -1.419], [0.0, 4.014, -1.419], [4.014, 0.0, -1.419], [4.014, 4.014, -1.419], [0.0, 2.007, 0.0], [0.0, 6.021, 0.0], [4.014, 2.007, 0.0], [4.014, 6.021, 0.0], [2.007, 6.021, 1.419], [2.007, 2.007, 1.419], [6.021, 6.021, 1.419], [6.021, 2.007, 1.419], [2.007, 0.0, 2.838], [2.007, 4.014, 2.838], [6.021, 0.0, 2.838], [6.021, 4.014, 2.838], [4.014, 4.014, 4.257], [4.014, 0.0, 4.257], [8.028, 4.014, 4.257], [8.028, 0.0, 4.257], [4.014, 6.02, 5.681], [4.014, 2.006, 5.681], [8.028, 6.02, 5.681], [8.028, 2.006, 5.681], [2.007, 2.006, 7.1], [6.021, 6.02, 7.1], [2.007, 6.02, 7.1], [6.021, 2.006, 7.1], [2.008, 4.012, 8.52], [6.022, 8.026, 8.52], [2.008, 8.026, 8.52], [6.022, 4.012, 8.52], [4.015, 4.014, 9.952], [0.001, 4.014, 9.952], [0.001, 8.028, 9.952], [4.015, 8.028, 9.952], [0.007, 2.006, 11.365], [4.021, 2.006, 11.365], [0.007, 6.02, 11.365], [4.021, 6.02, 11.365], [7.015, 2.952, 13.486], [7.015, 6.966, 13.486], [3.001, 2.952, 13.486], [3.001, 6.966, 13.486], [0.986, 5.06, 13.492], [0.986, 1.046, 13.492], [5.0, 1.046, 13.492], [5.0, 5.06, 13.492], [7.001, 4.989, 14.922], [7.001, 0.975, 14.922], [2.987, 0.975, 14.922], [2.987, 4.989, 14.922], [1.002, 7.039, 14.924], [1.002, 3.025, 14.924], [5.016, 3.025, 14.924], [5.016, 7.039, 14.924], [3.003, 7.008, 16.355], [0.986, 1.006, 16.356], [7.016, 2.994, 16.355], [4.999, 1.006, 16.356], [7.016, 7.008, 16.355], [4.999, 5.02, 16.356], [3.003, 2.994, 16.355], [0.986, 5.02, 16.356], [2.997, 0.994, 17.78], [0.992, 7.02, 17.78], [2.997, 5.008, 17.78], [0.992, 3.006, 17.78], [7.011, 0.994, 17.78], [5.006, 7.02, 17.78], [7.011, 5.008, 17.78], [5.006, 3.006, 17.78], [5.005, 0.998, 19.185], [2.997, 7.017, 19.185], [5.005, 5.011, 19.185], [2.997, 3.003, 19.185], [0.991, 0.998, 19.185], [7.01, 7.017, 19.185], [0.991, 5.011, 19.185], [7.01, 3.003, 19.185], [3.001, 0.998, 20.589], [0.989, 7.017, 20.589], [3.001, 5.011, 20.589], [0.989, 3.003, 20.589], [7.014, 0.998, 20.589], [5.002, 7.017, 20.589], [7.014, 5.011, 20.589], [5.002, 3.003, 20.589]]}, "structure_relaxed_in_r2scan": {"lattice_angstrom": [[8.028, 0.0, 0.0], [0.0, 8.028, 0.0], [-2.005, -1.989, 38.376]], "species": ["Al", "Al", "Al", "Al", "Al", "Al", "Al", "Al", "Co", "Co", "Co", "Co", "Co", "Co", "Co", "Co", "Al", "Al", "Al", "Al", "Al", "Al", "Al", "Al", "As", "As", "As", "As", "Al", "Al", "Al", "Al", "As", "As", "As", "As", "Al", "Al", "Al", "Al", "As", "As", "As", "As", "Al", "Al", "Al", "Al", "As", "As", "As", "As", "Al", "Al", "Al", "Al", "As", "As", "As", "As", "Al", "Al", "Al", "Al", "As", "As", "As", "As", "Al", "Al", "Al", "Al", "As", "As", "As", "As", "Al", "Al", "Al", "Al", "As", "As", "As", "As", "Al", "Al", "Al", "Al", "As", "As", "As", "As", "Al", "Al", "Al", "Al", "Al", "Al", "Al", "Al", "Co", "Co", "Co", "Co", "Co", "Co", "Co", "Co", "Al", "Al", "Al", "Al", "Al", "Al", "Al", "Al", "Co", "Co", "Co", "Co", "Co", "Co", "Co", "Co", "Al", "Al", "Al", "Al", "Al", "Al", "Al", "Al", "Co", "Co", "Co", "Co", "Co", "Co", "Co", "Co"], "cartesian_positions_angstrom": [[4.995, 4.996, -16.348], [0.982, 4.996, -16.348], [0.982, 0.983, -16.348], [4.995, 0.983, -16.348], [3.007, 2.981, -16.348], [3.007, 6.995, -16.348], [7.02, 6.995, -16.348], [7.02, 2.981, -16.348], [2.975, 0.97, -14.912], [2.975, 4.984, -14.912], [6.989, 0.97, -14.912], [6.989, 4.984, -14.912], [1.014, 2.994, -14.914], [5.028, 7.008, -14.914], [5.028, 2.994, -14.914], [1.014, 7.008, -14.914], [0.947, 0.976, -13.491], [4.961, 0.976, -13.491], [0.947, 4.989, -13.491], [4.961, 4.989, -13.491], [7.054, 2.988, -13.496], [3.04, 7.002, -13.496], [3.04, 2.988, -13.496], [7.054, 7.002, -13.496], [8.027, 2.003, -11.39], [4.013, 2.003, -11.39], [8.027, 6.017, -11.39], [4.013, 6.017, -11.39], [6.02, 2.002, -9.959], [2.006, 6.016, -9.959], [6.02, 6.016, -9.959], [2.006, 2.002, -9.959], [6.019, 4.01, -8.531], [2.005, 8.024, -8.531], [6.019, 8.024, -8.531], [2.005, 4.01, -8.531], [8.026, -0.002, -7.105], [4.012, -0.002, -7.105], [8.026, 4.012, -7.105], [4.012, 4.012, -7.105], [4.013, 6.019, -5.68], [4.013, 2.006, -5.681], [8.027, 6.019, -5.68], [8.027, 2.006, -5.681], [6.021, 2.007, -4.257], [6.021, 6.021, -4.257], [2.007, 2.007, -4.257], [2.007, 6.021, -4.257], [6.021, 4.014, -2.838], [6.021, 0.0, -2.838], [2.007, 4.014, -2.838], [2.007, 0.0, -2.838], [0.0, 0.0, -1.419], [0.0, 4.014, -1.419], [4.014, 0.0, -1.419], [4.014, 4.014, -1.419], [0.0, 2.007, 0.0], [0.0, 6.021, 0.0], [4.014, 2.007, 0.0], [4.014, 6.021, 0.0], [2.007, 6.021, 1.419], [2.007, 2.007, 1.419], [6.021, 6.021, 1.419], [6.021, 2.007, 1.419], [2.007, 0.0, 2.838], [2.007, 4.014, 2.838], [6.021, 0.0, 2.838], [6.021, 4.014, 2.838], [4.014, 4.014, 4.257], [4.014, 0.0, 4.257], [8.028, 4.014, 4.257], [8.028, 0.0, 4.257], [4.014, 6.02, 5.681], [4.014, 2.007, 5.681], [8.028, 6.02, 5.681], [8.028, 2.007, 5.681], [2.007, 2.006, 7.105], [6.021, 6.019, 7.105], [2.007, 6.019, 7.105], [6.021, 2.006, 7.105], [2.007, 4.012, 8.531], [6.02, 8.026, 8.531], [2.007, 8.026, 8.531], [6.02, 4.012, 8.531], [4.013, 4.012, 9.959], [-0.0, 4.012, 9.959], [-0.0, 8.026, 9.959], [4.013, 8.026, 9.959], [0.0, 2.005, 11.39], [4.014, 2.005, 11.39], [0.0, 6.019, 11.39], [4.014, 6.019, 11.39], [7.01, 2.96, 13.493], [7.01, 6.974, 13.493], [2.997, 2.96, 13.493], [2.997, 6.974, 13.493], [0.996, 5.053, 13.496], [0.996, 1.039, 13.496], [5.009, 1.039, 13.496], [5.009, 5.053, 13.496], [7.005, 4.987, 14.913], [7.005, 0.974, 14.913], [2.991, 0.974, 14.913], [2.991, 4.987, 14.913], [1.002, 7.04, 14.914], [1.002, 3.026, 14.914], [5.015, 3.026, 14.914], [5.015, 7.04, 14.914], [3.004, 7.008, 16.349], [0.988, 1.005, 16.349], [7.018, 2.994, 16.349], [5.002, 1.005, 16.349], [7.018, 7.008, 16.349], [5.002, 5.019, 16.349], [3.004, 2.994, 16.349], [0.988, 5.019, 16.349], [2.999, 0.995, 17.779], [0.993, 7.018, 17.779], [2.999, 5.009, 17.779], [0.993, 3.004, 17.779], [7.012, 0.995, 17.779], [5.007, 7.018, 17.779], [7.012, 5.009, 17.779], [5.007, 3.004, 17.779], [5.006, 0.996, 19.188], [2.999, 7.017, 19.188], [5.006, 5.01, 19.188], [2.999, 3.003, 19.188], [0.992, 0.996, 19.188], [7.013, 7.017, 19.188], [0.992, 5.01, 19.188], [7.013, 3.003, 19.188], [3.0, 0.997, 20.597], [0.991, 7.016, 20.598], [3.0, 5.01, 20.597], [0.991, 3.002, 20.598], [7.014, 0.997, 20.597], [5.005, 7.016, 20.598], [7.014, 5.01, 20.597], [5.005, 3.002, 20.598]]}}, {"contact_face": "(100)", "contact_strains_percent": [0.5, 0.5], "area_angstrom2": 80.6, "formula": "Al89As47Co40", "electron_barrier_eV": 0.88, "hole_barrier_eV": 1.11, "interface_energy_J_per_m2": 1.38, "rough_electron_barriers_at_the_semiconductors_upper_and_lower_faces_from_the_field_in_its_middle_eV": [1.05, 0.71], "k_mesh": [4, 4, 1], "largest_force_eV_per_angstrom": 0.041, "relaxation_settled": true, "thickest_mixed_layer_angstrom": 0.0, "contact_atoms": 89, "contact_atoms_over_3.6_angstrom_from_the_semiconductors": 65, "structure_from_the_learned_potential": {"lattice_angstrom": [[4.014, 8.028, 0.0], [-8.028, 4.014, 0.0], [-2.748, -0.682, 38.648]], "species": ["Al", "Al", "Al", "Al", "Al", "Al", "Al", "Al", "Al", "Al", "Co", "Co", "Co", "Co", "Co", "Co", "Co", "Co", "Co", "Co", "Al", "Al", "Al", "Al", "Al", "Al", "As", "Al", "Al", "Al", "As", "As", "As", "As", "As", "Al", "Al", "Al", "Al", "Al", "As", "As", "As", "As", "As", "Al", "Al", "Al", "Al", "Al", "As", "As", "As", "As", "As", "Al", "Al", "Al", "Al", "Al", "As", "As", "As", "As", "As", "Al", "Al", "Al", "Al", "Al", "As", "As", "As", "As", "As", "Al", "Al", "Al", "Al", "Al", "As", "As", "As", "As", "As", "Al", "Al", "Al", "Al", "Al", "As", "As", "As", "As", "As", "Al", "Al", "Al", "Al", "Al", "As", "As", "As", "As", "As", "Al", "Al", "Al", "Al", "Al", "As", "As", "As", "As", "As", "As", "Al", "Al", "Al", "Al", "Al", "Al", "Al", "Al", "Al", "Al", "Co", "Co", "Co", "Co", "Co", "Co", "Co", "Co", "Co", "Co", "Al", "Al", "Al", "Al", "Al", "Al", "Al", "Al", "Al", "Al", "Co", "Co", "Co", "Co", "Co", "Co", "Co", "Co", "Co", "Co", "Al", "Al", "Al", "Al", "Al", "Al", "Al", "Al", "Al", "Al", "Co", "Co", "Co", "Co", "Co", "Co", "Co", "Co", "Co", "Co"], "cartesian_positions_angstrom": [[-5.986, 4.103, -16.513], [-2.374, 9.315, -16.486], [-5.582, 6.909, -16.484], [-2.763, 6.489, -16.46], [2.836, 5.718, -16.457], [-3.162, 3.685, -16.452], [-0.773, 0.503, -16.446], [0.442, 8.912, -16.43], [-0.362, 3.302, -16.422], [0.038, 6.102, -16.407], [-3.976, 8.109, -15.099], [-4.828, 2.513, -15.07], [-7.137, 5.688, -15.05], [-4.398, 5.256, -15.047], [-3.552, 10.965, -15.042], [-1.966, 2.096, -14.99], [-1.191, 7.72, -14.965], [1.265, 4.488, -14.957], [1.662, 7.328, -14.929], [-1.589, 4.88, -14.93], [-2.432, 9.315, -13.678], [-5.513, 6.906, -13.668], [-2.836, 6.495, -13.644], [-5.115, 9.72, -13.644], [0.401, 8.935, -13.572], [0.036, 6.135, -13.58], [-5.98, 4.095, -13.567], [-3.224, 3.624, -13.554], [-0.722, 0.544, -13.553], [-0.32, 3.314, -13.492], [-0.128, 1.864, -11.443], [-3.876, 2.186, -11.448], [-4.039, 6.821, -11.342], [-3.998, 9.334, -11.323], [-0.021, 5.73, -11.257], [-6.125, 6.061, -10.033], [-1.894, 10.028, -10.032], [-2.006, 2.022, -9.927], [-1.966, 6.1, -9.905], [1.946, 5.932, -9.898], [-6.016, 4.027, -8.634], [2.034, 8.002, -8.553], [-2.054, 4.049, -8.526], [-1.949, 8.09, -8.492], [1.967, 3.957, -8.463], [-8.008, 4.011, -7.136], [-4.042, 4.016, -7.115], [-4.005, 8.026, -7.096], [0.053, 8.024, -7.078], [-0.052, 4.017, -7.074], [0.001, 10.042, -5.686], [-4.014, 6.016, -5.688], [-4.009, 10.041, -5.696], [-0.005, 1.991, -5.691], [0.0, 6.021, -5.67], [2.007, 6.021, -4.257], [-2.007, 2.007, -4.257], [-2.007, 6.021, -4.257], [-2.007, 10.034, -4.257], [-6.021, 6.021, -4.257], [2.007, 8.028, -2.838], [-2.007, 4.014, -2.838], [-2.007, 8.028, -2.838], [-6.021, 4.014, -2.838], [2.007, 4.014, -2.838], [-4.014, 8.028, -1.419], [4.014, 8.028, -1.419], [0.0, 4.014, -1.419], [0.0, 8.028, -1.419], [-4.014, 4.014, -1.419], [-4.014, 10.034, 0.0], [0.0, 2.007, 0.0], [0.0, 6.021, 0.0], [-4.014, 2.007, 0.0], [-4.014, 6.021, 0.0], [-2.007, 6.021, 1.419], [-2.007, 10.034, 1.419], [-6.021, 6.021, 1.419], [2.007, 6.021, 1.419], [-2.007, 2.007, 1.419], [-2.007, 8.028, 2.838], [-6.021, 4.014, 2.838], [2.007, 4.014, 2.838], [2.007, 8.028, 2.838], [-2.007, 4.014, 2.838], [0.0, 4.014, 4.257], [0.0, 8.028, 4.257], [-4.014, 4.014, 4.257], [-4.014, 8.028, 4.257], [0.0, 0.0, 4.257], [0.029, 6.016, 5.656], [-4.038, 2.017, 5.69], [-4.047, 6.018, 5.677], [-4.003, 10.032, 5.691], [0.025, 2.005, 5.701], [-2.001, 6.072, 7.009], [-2.009, 2.031, 7.072], [2.016, 5.973, 7.106], [-2.018, 10.028, 7.147], [-6.013, 5.98, 7.174], [-1.989, 4.114, 8.426], [1.897, 8.022, 8.438], [-2.012, 7.99, 8.529], [-5.903, 7.994, 8.593], [-6.05, 3.957, 8.666], [0.022, 4.094, 9.835], [3.823, 8.024, 9.917], [-3.912, 4.054, 9.958], [-0.058, 8.171, 10.048], [-3.877, 8.08, 10.192], [-0.534, 2.1, 11.188], [-3.06, 2.098, 11.27], [0.471, 6.08, 11.355], [3.004, 6.078, 11.439], [-4.03, 5.945, 11.499], [-2.045, 9.461, 11.58], [-5.457, 5.837, 13.619], [-0.287, 2.196, 13.642], [-2.739, 5.477, 13.645], [-1.935, 10.945, 13.672], [0.1, 5.098, 13.691], [-3.154, 2.58, 13.699], [-2.297, 8.267, 13.72], [3.298, 7.358, 13.726], [-5.087, 8.708, 13.756], [0.487, 7.804, 13.773], [1.314, 3.431, 15.013], [-7.111, 4.604, 15.016], [-1.512, 3.828, 15.013], [-4.323, 4.203, 15.069], [-1.902, 0.99, 15.08], [-1.128, 6.641, 15.116], [-3.91, 7.062, 15.124], [-0.687, 9.427, 15.177], [1.696, 6.229, 15.184], [-3.517, 9.838, 15.21], [-0.295, 2.217, 16.492], [-5.523, 5.825, 16.504], [-2.722, 5.417, 16.522], [0.086, 5.009, 16.532], [-3.096, 2.623, 16.533], [-5.913, 3.026, 16.546], [3.319, 7.446, 16.558], [-5.13, 8.627, 16.57], [-2.309, 8.232, 16.576], [0.5, 7.831, 16.575], [-7.119, 4.631, 17.943], [-3.509, 9.842, 17.983], [-3.917, 7.021, 17.972], [-4.314, 4.223, 17.957], [-1.9, 1.018, 17.953], [1.698, 6.224, 17.975], [1.298, 3.409, 17.943], [-0.698, 9.441, 17.98], [-1.113, 6.62, 17.971], [-1.507, 3.818, 17.945], [-5.516, 5.825, 19.363], [-5.917, 3.018, 19.369], [-2.308, 8.231, 19.379], [-2.711, 5.421, 19.375], [-0.303, 2.216, 19.355], [3.31, 7.434, 19.358], [-5.12, 8.631, 19.368], [-3.112, 2.619, 19.369], [0.497, 7.834, 19.372], [0.094, 5.019, 19.367], [-7.117, 4.619, 20.758], [-3.508, 9.834, 20.765], [-3.908, 7.02, 20.791], [-4.309, 4.217, 20.79], [-1.911, 1.019, 20.76], [1.694, 6.231, 20.766], [1.302, 3.414, 20.759], [-0.7, 9.439, 20.782], [-1.11, 6.628, 20.796], [-1.513, 3.823, 20.783]]}, "structure_relaxed_in_r2scan": {"lattice_angstrom": [[4.014, 8.028, 0.0], [-8.028, 4.014, 0.0], [-2.747, -0.675, 38.622]], "species": ["Al", "Al", "Al", "Al", "Al", "Al", "Al", "Al", "Al", "Al", "Co", "Co", "Co", "Co", "Co", "Co", "Co", "Co", "Co", "Co", "Al", "Al", "Al", "Al", "Al", "Al", "As", "Al", "Al", "Al", "As", "As", "As", "As", "As", "Al", "Al", "Al", "Al", "Al", "As", "As", "As", "As", "As", "Al", "Al", "Al", "Al", "Al", "As", "As", "As", "As", "As", "Al", "Al", "Al", "Al", "Al", "As", "As", "As", "As", "As", "Al", "Al", "Al", "Al", "Al", "As", "As", "As", "As", "As", "Al", "Al", "Al", "Al", "Al", "As", "As", "As", "As", "As", "Al", "Al", "Al", "Al", "Al", "As", "As", "As", "As", "As", "Al", "Al", "Al", "Al", "Al", "As", "As", "As", "As", "As", "Al", "Al", "Al", "Al", "Al", "As", "As", "As", "As", "As", "As", "Al", "Al", "Al", "Al", "Al", "Al", "Al", "Al", "Al", "Al", "Co", "Co", "Co", "Co", "Co", "Co", "Co", "Co", "Co", "Co", "Al", "Al", "Al", "Al", "Al", "Al", "Al", "Al", "Al", "Al", "Co", "Co", "Co", "Co", "Co", "Co", "Co", "Co", "Co", "Co", "Al", "Al", "Al", "Al", "Al", "Al", "Al", "Al", "Al", "Al", "Co", "Co", "Co", "Co", "Co", "Co", "Co", "Co", "Co", "Co"], "cartesian_positions_angstrom": [[-5.985, 4.096, -16.492], [-2.373, 9.312, -16.472], [-5.581, 6.9, -16.469], [-2.769, 6.48, -16.442], [2.842, 5.716, -16.439], [-3.161, 3.676, -16.435], [-0.775, 0.497, -16.432], [0.437, 8.912, -16.41], [-0.359, 3.288, -16.403], [0.037, 6.097, -16.39], [-3.976, 8.105, -15.092], [-4.83, 2.511, -15.048], [-7.137, 5.677, -15.034], [-4.398, 5.238, -15.031], [-3.553, 10.973, -15.026], [-1.964, 2.088, -14.974], [-1.193, 7.71, -14.95], [1.263, 4.487, -14.945], [1.658, 7.327, -14.917], [-1.584, 4.867, -14.919], [-2.429, 9.318, -13.693], [-5.519, 6.891, -13.683], [-2.84, 6.493, -13.652], [-5.111, 9.712, -13.648], [0.404, 8.934, -13.563], [0.036, 6.122, -13.57], [-5.982, 4.089, -13.538], [-3.216, 3.626, -13.559], [-0.731, 0.533, -13.556], [-0.328, 3.29, -13.502], [-0.116, 1.851, -11.447], [-3.878, 2.205, -11.451], [-4.033, 6.822, -11.329], [-4.002, 9.327, -11.305], [-0.018, 5.734, -11.233], [-6.13, 6.071, -10.028], [-1.883, 10.022, -10.036], [-2.001, 2.026, -9.932], [-1.965, 6.102, -9.895], [1.95, 5.937, -9.882], [-6.017, 4.027, -8.638], [2.036, 8.01, -8.546], [-2.051, 4.047, -8.52], [-1.951, 8.094, -8.487], [1.969, 3.959, -8.454], [-8.005, 4.015, -7.14], [-4.044, 4.013, -7.122], [-4.003, 8.027, -7.095], [0.053, 8.026, -7.082], [-0.052, 4.02, -7.075], [0.001, 10.044, -5.682], [-4.014, 6.014, -5.685], [-4.009, 10.046, -5.692], [-0.005, 1.992, -5.686], [0.0, 6.024, -5.666], [2.007, 6.021, -4.257], [-2.007, 2.007, -4.257], [-2.007, 6.021, -4.257], [-2.007, 10.034, -4.257], [-6.021, 6.021, -4.257], [2.007, 8.028, -2.838], [-2.007, 4.014, -2.838], [-2.007, 8.028, -2.838], [-6.021, 4.014, -2.838], [2.007, 4.014, -2.838], [-4.014, 8.028, -1.419], [4.014, 8.028, -1.419], [0.0, 4.014, -1.419], [0.0, 8.028, -1.419], [-4.014, 4.014, -1.419], [-4.014, 10.034, 0.0], [0.0, 2.007, 0.0], [0.0, 6.021, 0.0], [-4.014, 2.007, 0.0], [-4.014, 6.021, 0.0], [-2.007, 6.021, 1.419], [-2.007, 10.034, 1.419], [-6.021, 6.021, 1.419], [2.007, 6.021, 1.419], [-2.007, 2.007, 1.419], [-2.007, 8.028, 2.838], [-6.021, 4.014, 2.838], [2.007, 4.014, 2.838], [2.007, 8.028, 2.838], [-2.007, 4.014, 2.838], [0.0, 4.014, 4.257], [0.0, 8.028, 4.257], [-4.014, 4.014, 4.257], [-4.014, 8.028, 4.257], [0.0, 0.0, 4.257], [0.024, 6.017, 5.651], [-4.038, 2.017, 5.684], [-4.049, 6.018, 5.672], [-4.008, 10.033, 5.684], [0.022, 2.004, 5.697], [-2.004, 6.084, 7.016], [-2.012, 2.026, 7.078], [2.011, 5.976, 7.108], [-2.022, 10.022, 7.145], [-6.016, 5.978, 7.176], [-1.996, 4.115, 8.417], [1.869, 8.022, 8.448], [-2.021, 8.002, 8.539], [-5.893, 7.993, 8.584], [-6.053, 3.952, 8.661], [0.028, 4.106, 9.807], [3.811, 8.015, 9.904], [-3.915, 4.055, 9.961], [-0.088, 8.207, 10.091], [-3.882, 8.118, 10.21], [-0.501, 2.108, 11.166], [-3.015, 2.101, 11.254], [0.427, 6.079, 11.343], [2.962, 6.084, 11.429], [-4.038, 5.958, 11.508], [-2.029, 9.461, 11.608], [-5.466, 5.832, 13.617], [-0.278, 2.198, 13.636], [-2.736, 5.464, 13.644], [-1.924, 10.955, 13.677], [0.098, 5.098, 13.685], [-3.139, 2.574, 13.691], [-2.294, 8.26, 13.732], [3.299, 7.357, 13.727], [-5.089, 8.703, 13.753], [0.487, 7.808, 13.799], [1.314, 3.432, 15.01], [-7.106, 4.603, 15.008], [-1.509, 3.828, 15.008], [-4.318, 4.202, 15.055], [-1.891, 0.991, 15.073], [-1.133, 6.638, 15.114], [-3.914, 7.062, 15.11], [-0.68, 9.43, 15.166], [1.697, 6.229, 15.176], [-3.514, 9.838, 15.191], [-0.29, 2.216, 16.486], [-5.519, 5.824, 16.495], [-2.723, 5.417, 16.513], [0.088, 5.013, 16.524], [-3.098, 2.621, 16.523], [-5.913, 3.024, 16.537], [3.321, 7.441, 16.548], [-5.124, 8.628, 16.561], [-2.307, 8.236, 16.565], [0.5, 7.832, 16.571], [-7.117, 4.631, 17.93], [-3.508, 9.842, 17.975], [-3.916, 7.02, 17.958], [-4.311, 4.224, 17.943], [-1.898, 1.021, 17.939], [1.698, 6.224, 17.965], [1.298, 3.41, 17.928], [-0.697, 9.442, 17.971], [-1.115, 6.618, 17.959], [-1.506, 3.818, 17.93], [-5.515, 5.824, 19.355], [-5.913, 3.019, 19.361], [-2.306, 8.231, 19.373], [-2.711, 5.421, 19.367], [-0.3, 2.218, 19.345], [3.312, 7.435, 19.35], [-5.118, 8.629, 19.359], [-3.111, 2.62, 19.362], [0.495, 7.835, 19.365], [0.094, 5.02, 19.359], [-7.117, 4.618, 20.751], [-3.509, 9.837, 20.758], [-3.906, 7.02, 20.787], [-4.306, 4.219, 20.787], [-1.908, 1.018, 20.75], [1.696, 6.234, 20.759], [1.302, 3.416, 20.75], [-0.699, 9.44, 20.779], [-1.112, 6.627, 20.792], [-1.514, 3.824, 20.781]]}}, {"contact_face": "(110)", "contact_strains_percent": [0.5, -5.2], "area_angstrom2": 64.4, "formula": "Al74As34Co42", "electron_barrier_eV": 1.0, "hole_barrier_eV": 0.99, "interface_energy_J_per_m2": 1.22, "rough_electron_barriers_at_the_semiconductors_upper_and_lower_faces_from_the_field_in_its_middle_eV": [1.37, 0.63], "k_mesh": [4, 4, 1], "largest_force_eV_per_angstrom": 0.05, "relaxation_settled": true, "thickest_mixed_layer_angstrom": 0.0, "contact_atoms": 84, "contact_atoms_over_3.6_angstrom_from_the_semiconductors": 62, "structure_from_the_learned_potential": {"lattice_angstrom": [[8.028, 0.0, 0.0], [0.0, 8.028, 0.0], [3.996, -2.006, 37.622]], "species": ["Al", "Al", "Al", "Al", "Al", "Al", "Co", "Co", "Co", "Co", "Co", "Co", "Co", "Co", "Co", "Co", "Al", "Al", "Al", "Al", "Al", "Al", "Co", "Co", "As", "As", "As", "As", "Al", "Al", "Al", "Al", "As", "As", "As", "As", "Al", "Al", "Al", "Al", "As", "As", "As", "As", "Al", "Al", "Al", "Al", "As", "As", "As", "As", "Al", "Al", "Al", "Al", "As", "As", "As", "As", "Al", "Al", "Al", "Al", "As", "As", "As", "As", "Al", "Al", "Al", "Al", "As", "As", "As", "As", "Al", "Al", "Al", "Al", "As", "As", "As", "As", "Al", "Al", "Al", "Al", "As", "As", "Co", "Co", "Al", "Al", "Al", "Al", "Al", "Al", "Co", "Co", "Co", "Co", "Co", "Co", "Co", "Co", "Co", "Co", "Al", "Al", "Al", "Al", "Al", "Al", "Al", "Al", "Al", "Al", "Al", "Al", "Co", "Co", "Co", "Co", "Co", "Co", "Al", "Al", "Al", "Al", "Al", "Al", "Co", "Co", "Co", "Co", "Co", "Co", "Al", "Al", "Al", "Al", "Al", "Al", "Co", "Co", "Co", "Co", "Co", "Co"], "cartesian_positions_angstrom": [[0.026, 8.028, -15.44], [4.04, 8.028, -15.44], [4.039, 5.342, -15.381], [0.025, 5.342, -15.381], [0.025, 2.686, -15.38], [4.039, 2.686, -15.38], [2.033, 6.689, -15.432], [6.047, 6.689, -15.432], [6.047, 1.34, -15.431], [2.033, 1.34, -15.431], [2.033, 4.014, -15.393], [6.046, 4.014, -15.394], [0.037, 6.692, -13.446], [4.051, 6.692, -13.446], [0.035, 1.335, -13.443], [4.049, 1.335, -13.443], [6.049, 5.369, -13.369], [2.035, 5.369, -13.369], [6.049, 2.66, -13.367], [2.035, 2.66, -13.367], [2.041, 8.027, -13.355], [6.055, 8.027, -13.355], [4.042, 4.014, -13.138], [0.028, 4.014, -13.138], [8.019, 5.71, -11.399], [4.005, 5.71, -11.399], [8.025, 2.32, -11.397], [4.011, 2.32, -11.397], [2.003, 2.118, -9.943], [6.017, 2.118, -9.943], [1.997, 5.907, -9.942], [6.011, 5.908, -9.942], [6.02, 8.027, -8.654], [2.006, 8.027, -8.654], [6.02, 4.013, -8.414], [2.006, 4.013, -8.414], [4.013, -0.0, -7.174], [8.027, -0.0, -7.174], [8.027, 4.013, -7.017], [4.014, 4.013, -7.017], [4.014, 6.055, -5.686], [4.013, 1.971, -5.686], [8.027, 6.055, -5.686], [8.027, 1.971, -5.686], [6.021, 2.007, -4.257], [6.021, 6.021, -4.257], [2.007, 2.007, -4.257], [2.007, 6.021, -4.257], [6.021, 4.014, -2.838], [6.021, 0.0, -2.838], [2.007, 4.014, -2.838], [2.007, 0.0, -2.838], [0.0, 0.0, -1.419], [0.0, 4.014, -1.419], [4.014, 0.0, -1.419], [4.014, 4.014, -1.419], [0.0, 2.007, 0.0], [0.0, 6.021, 0.0], [4.014, 2.007, 0.0], [4.014, 6.021, 0.0], [2.007, 6.021, 1.419], [2.007, 2.007, 1.419], [6.021, 6.021, 1.419], [6.021, 2.007, 1.419], [2.007, 0.0, 2.838], [2.007, 4.014, 2.838], [6.021, 0.0, 2.838], [6.021, 4.014, 2.838], [4.014, 4.014, 4.257], [4.014, 0.0, 4.257], [8.028, 4.014, 4.257], [8.028, 0.0, 4.257], [4.014, 6.02, 5.745], [4.014, 2.006, 5.608], [8.028, 6.02, 5.745], [8.028, 2.006, 5.608], [2.007, 2.008, 6.982], [6.021, 2.008, 6.981], [2.007, 6.022, 7.217], [6.021, 6.022, 7.218], [2.004, 3.869, 8.516], [2.005, 0.146, 8.516], [6.018, 0.147, 8.515], [6.018, 3.868, 8.516], [4.011, 0.572, 9.973], [8.024, 0.572, 9.973], [4.011, 3.449, 9.973], [8.024, 3.449, 9.973], [4.02, 6.022, 10.273], [8.025, 6.022, 10.273], [4.014, 2.009, 11.979], [0.0, 2.009, 11.979], [2.007, 0.682, 12.087], [6.021, 0.682, 12.088], [2.007, 3.337, 12.088], [6.021, 3.337, 12.089], [2.008, 6.023, 12.103], [6.021, 6.023, 12.104], [4.014, 7.362, 12.131], [0.001, 7.362, 12.131], [0.001, 4.684, 12.132], [4.014, 4.684, 12.132], [2.01, 2.009, 14.137], [6.023, 2.009, 14.137], [2.01, 7.368, 14.142], [6.023, 7.368, 14.143], [6.023, 4.678, 14.143], [2.01, 4.678, 14.143], [0.002, 0.684, 14.126], [4.016, 0.684, 14.126], [0.002, 3.334, 14.126], [4.016, 3.334, 14.126], [0.002, 6.023, 14.154], [4.016, 6.023, 14.154], [2.01, 6.023, 16.154], [6.024, 6.023, 16.154], [2.01, 0.672, 16.153], [6.024, 0.672, 16.154], [2.01, 3.345, 16.153], [6.024, 3.345, 16.154], [0.003, 7.364, 16.164], [4.017, 7.364, 16.164], [0.004, 2.009, 16.158], [4.017, 2.009, 16.158], [0.003, 4.681, 16.164], [4.017, 4.681, 16.164], [0.004, 6.022, 18.174], [4.018, 6.022, 18.174], [0.004, 0.674, 18.177], [4.018, 0.674, 18.177], [0.004, 3.343, 18.177], [4.018, 3.343, 18.177], [6.025, 7.363, 18.174], [2.012, 7.363, 18.174], [6.026, 2.009, 18.178], [2.012, 2.009, 18.178], [6.025, 4.681, 18.174], [2.012, 4.681, 18.174], [6.027, 6.022, 20.187], [2.013, 6.022, 20.187], [6.027, 0.674, 20.2], [2.013, 0.674, 20.2], [6.027, 3.343, 20.2], [2.013, 3.343, 20.2], [4.02, 7.367, 20.183], [0.006, 7.367, 20.183], [4.02, 2.008, 20.205], [0.006, 2.008, 20.205], [4.02, 4.678, 20.183], [0.006, 4.678, 20.183]]}, "structure_relaxed_in_r2scan": {"lattice_angstrom": [[8.028, 0.0, 0.0], [0.0, 8.028, 0.0], [4.004, -2.005, 37.652]], "species": ["Al", "Al", "Al", "Al", "Al", "Al", "Co", "Co", "Co", "Co", "Co", "Co", "Co", "Co", "Co", "Co", "Al", "Al", "Al", "Al", "Al", "Al", "Co", "Co", "As", "As", "As", "As", "Al", "Al", "Al", "Al", "As", "As", "As", "As", "Al", "Al", "Al", "Al", "As", "As", "As", "As", "Al", "Al", "Al", "Al", "As", "As", "As", "As", "Al", "Al", "Al", "Al", "As", "As", "As", "As", "Al", "Al", "Al", "Al", "As", "As", "As", "As", "Al", "Al", "Al", "Al", "As", "As", "As", "As", "Al", "Al", "Al", "Al", "As", "As", "As", "As", "Al", "Al", "Al", "Al", "As", "As", "Co", "Co", "Al", "Al", "Al", "Al", "Al", "Al", "Co", "Co", "Co", "Co", "Co", "Co", "Co", "Co", "Co", "Co", "Al", "Al", "Al", "Al", "Al", "Al", "Al", "Al", "Al", "Al", "Al", "Al", "Co", "Co", "Co", "Co", "Co", "Co", "Al", "Al", "Al", "Al", "Al", "Al", "Co", "Co", "Co", "Co", "Co", "Co", "Al", "Al", "Al", "Al", "Al", "Al", "Co", "Co", "Co", "Co", "Co", "Co"], "cartesian_positions_angstrom": [[0.01, 8.028, -15.442], [4.024, 8.028, -15.442], [4.024, 5.346, -15.398], [0.01, 5.346, -15.398], [0.01, 2.684, -15.398], [4.024, 2.684, -15.398], [2.017, 6.688, -15.439], [6.031, 6.688, -15.439], [6.03, 1.341, -15.439], [2.017, 1.341, -15.439], [2.018, 4.015, -15.399], [6.031, 4.015, -15.399], [-0.0, 6.685, -13.451], [4.013, 6.685, -13.451], [0.0, 1.345, -13.451], [4.014, 1.345, -13.451], [6.026, 5.372, -13.393], [2.012, 5.372, -13.393], [6.026, 2.657, -13.392], [2.012, 2.657, -13.392], [2.009, 8.029, -13.358], [6.022, 8.029, -13.358], [4.019, 4.015, -13.141], [0.005, 4.015, -13.141], [8.056, 5.705, -11.403], [4.042, 5.705, -11.403], [8.054, 2.325, -11.403], [4.04, 2.325, -11.403], [2.031, 2.12, -9.946], [6.045, 2.12, -9.946], [2.033, 5.909, -9.947], [6.047, 5.909, -9.947], [6.032, 8.028, -8.648], [2.018, 8.028, -8.648], [6.031, 4.014, -8.414], [2.017, 4.014, -8.414], [4.023, 0.0, -7.174], [8.037, 0.0, -7.174], [8.036, 4.014, -7.022], [4.022, 4.014, -7.022], [4.016, 6.057, -5.685], [4.016, 1.971, -5.684], [8.03, 6.057, -5.684], [8.03, 1.971, -5.684], [6.021, 2.007, -4.257], [6.021, 6.021, -4.257], [2.007, 2.007, -4.257], [2.007, 6.021, -4.257], [6.021, 4.014, -2.838], [6.021, 0.0, -2.838], [2.007, 4.014, -2.838], [2.007, 0.0, -2.838], [0.0, 0.0, -1.419], [0.0, 4.014, -1.419], [4.014, 0.0, -1.419], [4.014, 4.014, -1.419], [0.0, 2.007, 0.0], [0.0, 6.021, 0.0], [4.014, 2.007, 0.0], [4.014, 6.021, 0.0], [2.007, 6.021, 1.419], [2.007, 2.007, 1.419], [6.021, 6.021, 1.419], [6.021, 2.007, 1.419], [2.007, 0.0, 2.838], [2.007, 4.014, 2.838], [6.021, 0.0, 2.838], [6.021, 4.014, 2.838], [4.014, 4.014, 4.257], [4.014, 0.0, 4.257], [8.028, 4.014, 4.257], [8.028, 0.0, 4.257], [4.014, 6.021, 5.741], [4.013, 2.007, 5.6], [8.027, 6.021, 5.741], [8.028, 2.007, 5.6], [2.007, 2.008, 6.98], [6.021, 2.008, 6.978], [2.007, 6.022, 7.222], [6.021, 6.022, 7.223], [2.008, 3.871, 8.513], [2.007, 0.147, 8.514], [6.021, 0.149, 8.513], [6.021, 3.868, 8.512], [4.014, 0.571, 9.995], [8.029, 0.571, 9.995], [4.015, 3.449, 9.995], [8.029, 3.449, 9.995], [4.03, 6.024, 10.283], [8.016, 6.024, 10.283], [4.015, 2.01, 11.993], [0.001, 2.01, 11.993], [2.008, 0.679, 12.096], [6.022, 0.679, 12.097], [2.008, 3.341, 12.096], [6.022, 3.341, 12.097], [2.008, 6.024, 12.056], [6.022, 6.024, 12.058], [4.014, 7.372, 12.156], [0.002, 7.372, 12.156], [0.002, 4.675, 12.156], [4.014, 4.675, 12.156], [2.009, 2.01, 14.132], [6.022, 2.01, 14.132], [2.009, 7.363, 14.141], [6.022, 7.363, 14.141], [6.022, 4.684, 14.141], [2.009, 4.684, 14.141], [0.002, 0.684, 14.128], [4.015, 0.684, 14.128], [0.002, 3.336, 14.128], [4.015, 3.336, 14.128], [0.002, 6.024, 14.156], [4.015, 6.024, 14.156], [2.009, 6.024, 16.156], [6.023, 6.024, 16.156], [2.009, 0.674, 16.154], [6.023, 0.674, 16.154], [2.009, 3.346, 16.154], [6.023, 3.346, 16.154], [0.002, 7.365, 16.17], [4.016, 7.365, 16.17], [0.002, 2.01, 16.158], [4.016, 2.01, 16.158], [0.002, 4.682, 16.17], [4.016, 4.682, 16.17], [0.002, 6.024, 18.182], [4.016, 6.024, 18.182], [0.003, 0.676, 18.186], [4.016, 0.676, 18.186], [0.003, 3.344, 18.186], [4.016, 3.344, 18.186], [6.023, 7.364, 18.183], [2.01, 7.364, 18.183], [6.023, 2.01, 18.184], [2.01, 2.01, 18.184], [6.023, 4.684, 18.183], [2.01, 4.684, 18.183], [6.023, 6.024, 20.203], [2.009, 6.024, 20.203], [6.023, 0.674, 20.212], [2.009, 0.674, 20.212], [6.023, 3.345, 20.212], [2.009, 3.345, 20.212], [4.016, 7.366, 20.2], [0.002, 7.366, 20.2], [4.016, 2.01, 20.223], [0.002, 2.01, 20.223], [4.016, 4.682, 20.2], [0.002, 4.682, 20.2]]}}], "notes_on_the_results": {"notes": ["the search could add or remove atoms at the chemical potentials given, as if from a reservoir, and the interface energy includes what that gained; had the two crystals been their only source, with pure elements left over, the same cells would give 1.48 J/m², or less if those elements reacted in turn"]}, "run_times": ["structure search with the learned potential PET-MAD, 5 runs (140 to 176 atoms): 451 to 1,670 s each on 16 vCPUs (AMD EPYC, Intel Xeon).", "r²SCAN relaxation in our DFT code, 3 runs (140 to 176 atoms): 135 to 277 s each on 16 vCPUs (AMD EPYC, Intel Xeon).", "r²SCAN single point in our DFT code (140 atoms): 578 s on 16 vCPUs (AMD EPYC).", "r²SCAN single point in our DFT code, 2 runs (150 to 176 atoms): 247 to 416 s each on 16 vCPUs (AMD EPYC)."]}